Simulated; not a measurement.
{"formula": "Ni2MnGe", "space_group": "Cmcm", "property": "orbital make-up of the electronic states", "method": {"name": "r²SCAN, with Löwdin's projections of the states", "program": "our DFT code", "known_error": "In our tests on 61 crystals, our DFT code and VASP agreed within 0.05 eV on a centre and 1 point on a share nine times in ten, but another choice of orbitals often changes a share by 10 to 60% of itself, and typically moves a centre by 0.1 eV, or by 0.3 for an early metal's d and 0.7 for a metal's p."}, "notes": ["Our DFT code projects the states on free atoms' orbitals, made orthogonal by Löwdin's method, and our own script averages over energy, so counts and shares are approximate.", "A shell's centre is the mean energy of the middle 80% of its filled states, over all its element's atoms, and its marks are the means around their 10% and 90% points. Its count includes its share of the bonds, so a formally empty shell has one too.", "Energies are from the Fermi level, and states are counted down to −12 eV, or −17 for Ge 4s and Ge 4p. A shell may have gaps between its marks, so its centre is a mean and needn't be a level. Weight in a distant band can pull a mark far out, and the centre too.", "Densities of states are of both spins, and are converged to about 5%, except beside narrow peaks and in dips. Those at the Fermi level are averaged over about 0.1 eV, so beside a steep edge they take in its tail.", "The rest of the states lies in shells that aren't named, such as most elements' outer s, or in no orbital, as between the atoms. Most metals' empty p shells aren't projected on, so their neighbours' counts and shares take in part of that weight.", "The remaining notes are on the crystal's structure and ground state.", "r²SCAN can give a metal moments that are too large, or that the real one lacks, and can choose the wrong order."], "caution": "The crystal's structure or ground state is in some doubt; see the notes after the results.", "structure": {"cell": {"a": 3.092, "b": 9.739, "c": 6.711}, "sites": [["Ni", "8f", 0, 0.1279, 0.046], ["Mn", "4c", 0, 0.4683, 0.25], ["Ge", "4c", 0, 0.7454, 0.25]], "relaxed_in": "r²SCAN", "starting_structure": "a calculated one from the Alexandria database"}, "values": {"filled_shells": {"Ni 3d": {"electrons_per_atom": 8.9, "centre_eV": -2.17, "lower_mark_eV": -3.9, "upper_mark_eV": -1.0}, "Mn 3d": {"electrons_per_atom": 5.6, "centre_eV": -3.01, "lower_mark_eV": -4.6, "upper_mark_eV": -1.3}, "Ge 4s": {"electrons_per_atom": 1.5, "centre_eV": -9.73, "lower_mark_eV": -11.8, "upper_mark_eV": -3.8}, "Ge 4p": {"electrons_per_atom": 3.2, "centre_eV": -4.48, "lower_mark_eV": -7.1, "upper_mark_eV": -1.4}}, "states_at_the_fermi_level_per_eV_per_atom": 0.3, "mean_states_per_eV_per_atom_in_ranges_from_the_fermi_level": {"−1.5 to 0 eV": 1.04, "−0.3 to 0 eV": 0.34, "0 to 0.3 eV": 0.32, "0 to 1.5 eV": 0.44}, "shares_at_the_fermi_level_percent": {"Ni 3d": 50, "Ge 4p": 20, "Mn 3d": 13, "Ge 4s": 4, "the rest": 13}, "states_at_the_fermi_level_per_eV_per_atom_of_its_element": {"Ni 3d": 0.3, "Mn 3d": 0.16, "Ge 4s": 0.05, "Ge 4p": 0.24}}, "ground_state": {"method": "r²SCAN", "program": "our DFT code", "energy_above_hull_meV_per_atom": 45, "magnetic_order": "ferromagnetic"}, "notes_on_the_results": {"notes": ["Within 1.5 eV of the Fermi level the density of states, per eV and atom and averaged over about 0.1 eV, is highest (2.18) at −1.35 eV. Within 1.5 eV of the Fermi level it is lowest (0.30) at +0.05 eV.", "The remaining notes are on the crystal's structure and ground state.", "Another structure of this formula, one from the Materials Project in space group Fm-3m, lies 20 meV per atom below the crystal."]}, "run_times": {"this_property": ["Our DFT code, r²SCAN single point with density of states (8 atoms, 864 k-points, 4,840-point k-mesh for the density of states, spin-polarised): 76 s on 16 vCPUs (AMD EPYC)."]}}